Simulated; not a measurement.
{"formula": "Li6CuB4O10", "space_group": "P-1", "property": "electric field gradients and quadrupole couplings", "method": {"name": "r²SCAN+U (U = 3 eV on Cu)", "program": "dft", "known_error": "In our tests on 74 crystals, none a known magnet or with a U, 83 quadrupole couplings lay typically 10% from the measured ones, but small ones can be far off, and in four salts with nearly degenerate d orbitals Fe's Mössbauer splittings were mostly 1.6 to 3 times too large."}, "notes": ["The gradients are for atoms at rest. Vzz is the tensor's principal value of largest size. A coupling is the size of eQVzz/h, for the isotope's tabulated quadrupole moment Q (Stone, IAEA, INDC(NDS)-0833, 2021). A site's number counts its element's sites in the structure's order.", "The gradients are those of the magnetic state, whose order, uneven filling of the orbitals or slight distortion can give a site a gradient or an asymmetry that the structure's symmetry forbids. Where it makes a site's atoms differ, the largest is given. An NQR line leaves out the hyperfine field of that order, which would split it.", "The remaining notes are on the crystal's structure and ground state.", "In our tests on ten oxides and oxychlorides of divalent Cu, the gap in r²SCAN with a U missed measured ones by 0.4 eV on average, and was from 1.0 too narrow to 0.4 too wide.", "r²SCAN+U can choose the wrong magnetic order, or give one to a crystal that really has none."], "caution": "Some of these results are doubtful; see the notes after them.", "structure": {"cell": {"a": 4.814, "b": 9.209, "c": 13.864, "alpha": 104.07, "beta": 96.19, "gamma": 94.65}, "sites": [["Li", "2i", 0.0453, 0.8042, 0.815], ["Li", "2i", 0.0641, 0.3786, 0.0325], ["Li", "2i", 0.0874, 0.0803, 0.8102], ["Li", "2i", 0.2127, 0.9395, 0.6317], ["Li", "2i", 0.3282, 0.1407, 0.4875], ["Li", "2i", 0.3689, 0.4321, 0.9138], ["Li", "2i", 0.3809, 0.1723, 0.3116], ["Li", "2i", 0.442, 0.5722, 0.6046], ["Li", "2i", 0.4935, 0.4049, 0.1969], ["Cu", "1a", 0, 0, 0], ["Cu", "2i", 0.2971, 0.3156, 0.67], ["B", "2i", 0.0821, 0.452, 0.3318], ["B", "2i", 0.1768, 0.6858, 0.4802], ["B", "2i", 0.2014, 0.658, 0.1835], ["B", "2i", 0.2746, 0.8936, 0.3317], ["B", "2i", 0.4136, 0.7746, 0.9946], ["B", "2i", 0.4616, 0.9992, 0.1475], ["O", "2i", 0.0276, 0.5882, 0.1], ["O", "2i", 0.0556, 0.2536, 0.546], ["O", "2i", 0.1139, 0.7834, 0.2499], ["O", "2i", 0.1621, 0.806, 0.9529], ["O", "2i", 0.1611, 0.024, 0.3571], ["O", "2i", 0.1866, 0.5253, 0.6962], ["O", "2i", 0.1914, 0.0323, 0.1337], ["O", "2i", 0.2208, 0.3416, 0.281], ["O", "2i", 0.2418, 0.5458, 0.4209], ["O", "2i", 0.3506, 0.9258, 0.7729], ["O", "2i", 0.3627, 0.7506, 0.563], ["O", "2i", 0.4374, 0.122, 0.9187], ["O", "2i", 0.4605, 0.6156, 0.2058], ["O", "2i", 0.469, 0.1281, 0.6253], ["O", "2i", 0.4708, 0.3535, 0.0422]], "relaxed_in": "r²SCAN+U (U = 3 eV on Cu)", "starting_structure": "a calculated one from the Materials Project"}, "values": {"sites": {"Li1": {"Vzz_1e21_V_per_m2": 0.155, "asymmetry": 0.86, "isotope": "7Li", "quadrupole_coupling_size_MHz": 0.15, "highest_NQR_line_MHz": 0.084}, "Li2": {"Vzz_1e21_V_per_m2": -0.123, "asymmetry": 0.32, "isotope": "7Li", "quadrupole_coupling_size_MHz": 0.119, "highest_NQR_line_MHz": 0.06}, "Li3": {"Vzz_1e21_V_per_m2": -0.129, "asymmetry": 0.48, "isotope": "7Li", "quadrupole_coupling_size_MHz": 0.125, "highest_NQR_line_MHz": 0.065}, "Li4": {"Vzz_1e21_V_per_m2": -0.163, "asymmetry": 0.64, "isotope": "7Li", "quadrupole_coupling_size_MHz": 0.158, "highest_NQR_line_MHz": 0.084}, "Li5": {"Vzz_1e21_V_per_m2": 0.162, "asymmetry": 0.47, "isotope": "7Li", "quadrupole_coupling_size_MHz": 0.156, "highest_NQR_line_MHz": 0.081}, "Li6": {"Vzz_1e21_V_per_m2": -0.119, "asymmetry": 0.63, "isotope": "7Li", "quadrupole_coupling_size_MHz": 0.115, "highest_NQR_line_MHz": 0.061}, "Li7": {"Vzz_1e21_V_per_m2": 0.125, "asymmetry": 0.24, "isotope": "7Li", "quadrupole_coupling_size_MHz": 0.121, "highest_NQR_line_MHz": 0.061}, "Li8": {"Vzz_1e21_V_per_m2": 0.196, "asymmetry": 0.24, "isotope": "7Li", "quadrupole_coupling_size_MHz": 0.19, "highest_NQR_line_MHz": 0.096}, "Li9": {"Vzz_1e21_V_per_m2": -0.112, "asymmetry": 0.8, "isotope": "7Li", "quadrupole_coupling_size_MHz": 0.108, "highest_NQR_line_MHz": 0.06}, "Cu1": {"Vzz_1e21_V_per_m2": -10.3, "asymmetry": 0.2, "Vzz_axis": "at 89° to its shortest bond (to O)", "isotope": "63Cu", "quadrupole_coupling_size_MHz": 54.6, "highest_NQR_line_MHz": 27.5}, "Cu2": {"Vzz_1e21_V_per_m2": -10.0, "asymmetry": 0.06, "Vzz_axis": "at 89° to its shortest bond (to O)", "isotope": "63Cu", "quadrupole_coupling_size_MHz": 53.4, "highest_NQR_line_MHz": 26.7}, "B1": {"Vzz_1e21_V_per_m2": 2.66, "asymmetry": 0.47, "isotope": "11B", "quadrupole_coupling_size_MHz": 2.61, "highest_NQR_line_MHz": 1.35}, "B2": {"Vzz_1e21_V_per_m2": 2.55, "asymmetry": 0.56, "isotope": "11B", "quadrupole_coupling_size_MHz": 2.5, "highest_NQR_line_MHz": 1.32}, "B3": {"Vzz_1e21_V_per_m2": 2.63, "asymmetry": 0.53, "isotope": "11B", "quadrupole_coupling_size_MHz": 2.59, "highest_NQR_line_MHz": 1.35}, "B4": {"Vzz_1e21_V_per_m2": 2.65, "asymmetry": 0.54, "isotope": "11B", "quadrupole_coupling_size_MHz": 2.6, "highest_NQR_line_MHz": 1.36}, "B5": {"Vzz_1e21_V_per_m2": 2.65, "asymmetry": 0.47, "isotope": "11B", "quadrupole_coupling_size_MHz": 2.6, "highest_NQR_line_MHz": 1.35}, "B6": {"Vzz_1e21_V_per_m2": 2.65, "asymmetry": 0.46, "isotope": "11B", "quadrupole_coupling_size_MHz": 2.6, "highest_NQR_line_MHz": 1.35}, "O1": {"Vzz_1e21_V_per_m2": -6.29, "asymmetry": 0.57, "isotope": "17O", "quadrupole_coupling_size_MHz": 3.89, "highest_NQR_line_MHz": 1.11}, "O2": {"Vzz_1e21_V_per_m2": 5.94, "asymmetry": 0.59, "isotope": "17O", "quadrupole_coupling_size_MHz": 3.68, "highest_NQR_line_MHz": 1.04}, "O3": {"Vzz_1e21_V_per_m2": 7.91, "asymmetry": 0.52, "isotope": "17O", "quadrupole_coupling_size_MHz": 4.9, "highest_NQR_line_MHz": 1.4}, "O4": {"Vzz_1e21_V_per_m2": 5.6, "asymmetry": 0.44, "isotope": "17O", "quadrupole_coupling_size_MHz": 3.47, "highest_NQR_line_MHz": 1.01}, "O5": {"Vzz_1e21_V_per_m2": -6.06, "asymmetry": 0.65, "isotope": "17O", "quadrupole_coupling_size_MHz": 3.75, "highest_NQR_line_MHz": 1.05}, "O6": {"Vzz_1e21_V_per_m2": -5.56, "asymmetry": 0.94, "isotope": "17O", "quadrupole_coupling_size_MHz": 3.44, "highest_NQR_line_MHz": 0.919}, "O7": {"Vzz_1e21_V_per_m2": -6.03, "asymmetry": 0.92, "isotope": "17O", "quadrupole_coupling_size_MHz": 3.73, "highest_NQR_line_MHz": 1.0}, "O8": {"Vzz_1e21_V_per_m2": -5.72, "asymmetry": 0.81, "isotope": "17O", "quadrupole_coupling_size_MHz": 3.54, "highest_NQR_line_MHz": 0.967}, "O9": {"Vzz_1e21_V_per_m2": 7.9, "asymmetry": 0.32, "isotope": "17O", "quadrupole_coupling_size_MHz": 4.89, "highest_NQR_line_MHz": 1.44}, "O10": {"Vzz_1e21_V_per_m2": -5.97, "asymmetry": 0.58, "isotope": "17O", "quadrupole_coupling_size_MHz": 3.7, "highest_NQR_line_MHz": 1.05}, "O11": {"Vzz_1e21_V_per_m2": -5.92, "asymmetry": 0.77, "isotope": "17O", "quadrupole_coupling_size_MHz": 3.66, "highest_NQR_line_MHz": 1.01}, "O12": {"Vzz_1e21_V_per_m2": 8.04, "asymmetry": 0.38, "isotope": "17O", "quadrupole_coupling_size_MHz": 4.97, "highest_NQR_line_MHz": 1.45}, "O13": {"Vzz_1e21_V_per_m2": 5.99, "asymmetry": 0.57, "isotope": "17O", "quadrupole_coupling_size_MHz": 3.71, "highest_NQR_line_MHz": 1.05}, "O14": {"Vzz_1e21_V_per_m2": 5.0, "asymmetry": 0.23, "isotope": "17O", "quadrupole_coupling_size_MHz": 3.09, "highest_NQR_line_MHz": 0.918}, "O15": {"Vzz_1e21_V_per_m2": -6.4, "asymmetry": 0.56, "isotope": "17O", "quadrupole_coupling_size_MHz": 3.96, "highest_NQR_line_MHz": 1.13}}}, "ground_state": {"method": "r²SCAN+U", "program": "dft", "energy_above_hull_meV_per_atom": 8, "magnetic_order": "ferromagnetic", "kind_of_order_is_decided_in_this_method": false}, "notes_on_the_results": {"notes": ["By Löwdin's projections, Cu1's d orbitals hold 9.28 electrons, and dxy + dx²−y² − (dxz + dyz)/2 − dz² is −0.64, with z along the axis of Vzz; Cu2's d orbitals hold 9.28 electrons, and dxy + dx²−y² − (dxz + dyz)/2 − dz² is −0.63, with z along the axis of Vzz. These counts move charge from anions to cations, so they compare only between sites with like neighbours, and to about 0.03 electron. A positive imbalance makes Vzz more positive, but uneven p orbitals, which aren't counted, often outweigh it.", "Where the asymmetry is near 1, Vzz's sign and axis say little.", "The remaining notes are on the crystal's structure and ground state.", "The magnetic order is undecided, since the lowest states are too close to rank with confidence.", "The electrons with a U may settle in several states, and this is the lowest that a search found in this cell."]}, "run_times": {"this_property": ["r²SCAN+U single point with electric field gradients (63 atoms, 96 k-points, spin-polarised): 4.2 min on 16 vCPUs (Intel Xeon).", "r²SCAN+U single point (63 atoms, 96 k-points, spin-polarised): 3.5 min on 16 vCPUs (AMD EPYC).", "Together these used 2.1 vCPU-hours."]}}